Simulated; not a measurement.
{"formula": "Sr3Al2P4", "space_group": "C2/c", "property": "point defect", "of": {"defect": "interstitial Al"}, "method": {"name": "HSE06 supercell at one k-point, with the atoms held where r²SCAN left them after a search in PBEsol, and corrected for its size", "program": "VASP 6.6.1, with our DFT code for the band gap and the permittivities, and pydefect 0.10.1 for the correction", "known_error": "This sort of defect wasn't checked systematically, but donors' levels deeper than 0.1 eV were 0.3 eV from measured ones on average, and anion vacancies' 0.5 eV."}, "notes": ["Charges from +3 to −1 were calculated, in a supercell of 54 atoms whose images lie 10.2 Å apart. There, at one mean-value k-point, away from Γ, VASP relaxed 14 defect structures with PBEsol, and then, with r²SCAN, the best at each charge that the defect held. A relaxation stops, often at its first step in the second functional, once it is predicted to gain under 4 meV more in the first or 8 meV in the second, and that gain is counted. One that runs out of steps may have up to 50 meV left. The size correction (after Kumagai and Oba) uses a static permittivity of 13.3 to 17.2 by axis.", "Each charge's spin was chosen at a k-point that splits degenerate levels, and in PBEsol unless another came close there, so a higher one may be the true one. Only its likeliest places were calculated, so a lower one may have been missed. Only the nearest neighbours are listed, so longer bonds may be left out.", "The remaining notes are on the crystal's structure and ground state.", "The gap in r²SCAN is typically 20 to 30% too narrow, by our tests."], "caution": "Some of these results are doubtful; see the notes after them.", "structure": {"cell": {"a": 13.199, "b": 10.184, "c": 6.682, "beta": 91.21}, "sites": [["Sr", "4e", 0, 0.0983, 0.25], ["Sr", "8f", 0.1226, 0.3692, 0.5427], ["Al", "8f", 0.2051, 0.1231, 0.9197], ["P", "8f", 0.1186, 0.3225, 0.0237], ["P", "8f", 0.1608, 0.0789, 0.5789]], "relaxed_in": "r²SCAN", "starting_structure": "a calculated one from the Materials Project"}, "values": {"host_band_gap_eV": 1.98, "stable_charges": [3, 2, 1, 0, -1], "transition_levels": [{"charges": "+3/+2", "above_valence_band_eV": 1.24, "below_conduction_band_eV": 0.73}, {"charges": "+2/+1", "above_valence_band_eV": 1.28, "below_conduction_band_eV": 0.69}, {"charges": "+1/0", "above_valence_band_eV": 1.58, "below_conduction_band_eV": 0.4}, {"charges": "0/-1", "above_valence_band_eV": 1.9, "below_conduction_band_eV": 0.08}]}, "ground_state": {"method": "r²SCAN", "program": "our DFT code", "energy_above_hull_meV_per_atom": 0, "magnetic_order": "none"}, "notes_on_the_results": {"notes": ["VASP then ran HSE06 on five of the defect's structures and on the perfect cell, with the atoms held. Those are the states that were stable in r²SCAN or might become so, and the hybrid hasn't tested any other charge. The valence-band top is the perfect cell's highest level, moved by r²SCAN's step from its k-point to the true top, and the gap of 2.0 eV is HSE06's by our DFT code.", "As the Fermi level rises through the gap, the defect's charge goes from +3 to +2, then +1, then 0, then −1. (+3/+2) lies 1.24 eV above the valence-band top and 0.73 eV below the conduction-band bottom. (+2/+1) lies 1.28 eV above the valence-band top and 0.69 eV below the conduction-band bottom. (+1/0) lies 1.58 eV above the valence-band top and 0.40 eV below the conduction-band bottom. (0/−1) lies 1.90 eV above the valence-band top and 0.08 eV below the conduction-band bottom.", "Counting from the valence-band top, the study from r²SCAN's energies, in the same gap, has (+3/+2) at 1.22 eV; (+2/+1) at 1.35 eV; (+1/0) at 1.53 eV; (0/−1) at 1.92 eV.", "At a charge of +3, it has 4 P at 2.41 to 2.47 Å. At a charge of +2, with one unpaired electron, it has 4 P at 2.45 to 2.56 Å. At a charge of +1, it has 4 P at 2.56 to 2.69 Å, 2 Al at 3.03 to 3.08 Å and 1 Sr at 3.04 Å. At a charge of 0, with one unpaired electron, it has 3 P at 2.51 to 2.95 Å, 1 Al at 2.76 Å and 2 Sr at 2.99 to 3.04 Å. At a charge of −1, it has 3 P at 2.51 to 2.94 Å, 1 Al at 2.62 Å and 1 Sr at 2.90 Å.", "The charge +2 is stable by only 0.02 eV, which is within this method's error, so it may not be stable at all. The level (0/−1) lies so near the conduction-band bottom that the charge −1 may not be stable.", "The remaining notes are on the crystal's structure and ground state.", "Learned potentials relaxed some other structures of this formula and put them higher, and DFT didn't calculate them, so one may still be lower."]}, "run_times": {"this_property": ["Our DFT code, r²SCAN single point (18 atoms, 24 k-points): 9 s on 4 vCPUs (AMD EPYC).", "Our DFT code, HSE06 single point (18 atoms, 36 k-points): 84 s on 32 vCPUs (AMD EPYC).", "Our DFT code, r²SCAN single point with band energies (18 atoms, 50 k-points, bands at 4 k-points): 13 s on 4 vCPUs (AMD EPYC).", "Our DFT code, r²SCAN DFPT Γ-point phonons, permittivity and Born charges with their ground state (18 atoms, 32 k-points, further k-points of its own for the field's response): 81 s on 16 vCPUs (AMD EPYC).", "pydefect, finite-size charge corrections, 21 runs: 2 to 4 s each on 4 vCPUs (AMD EPYC), summing to 60 s.", "Its runs, timed or not, include those on the perfect crystal, and the semilocal search for the defect's structures."]}}